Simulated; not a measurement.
{"formula": "ZrCl", "space_group": "R-3m", "property": "optical response and colour of a metal", "method": {"name": "r²SCAN+rVV10", "program": "dft", "known_error": "In our tests on 21 metals, its reflectance near 633 nm missed the measured one by 4 percentage points in the median, but by 19 to 28 in copper, TiN and AuAl₂, and in an earlier test by 38 in VN."}, "notes": ["The spectrum is that of independent particles, without local fields or spin–orbit coupling. The free electrons' damping isn't calculated, but taken as 0.1 eV. The transitions between bands are smeared by 0.1 eV, and their lifetimes, which would smooth peaks and dips, are left out.", "A reflectance is a flat surface's at normal incidence, and the colour is that of its mirror reflection in daylight. They and ε are means over polarisations. The film is free-standing and has that mean ε, and the sunlight is AM1.5G. The sphere is far smaller than the wavelength, and a value for a range is a mean over photon energy. The dip is the lowest clear local minimum from 390 to 750 nm, and its place is only rough.", "Local fields would change ε most for light polarised perpendicular to its layers."], "caution": "Some of these results are doubtful; see the notes after them.", "values": {"unscreened_plasma_energy_of_free_electrons_eV": null, "polarisation_of_plasmon_and_onset": "none, as they are those of the mean ε", "lowest_plasmon_eV": null, "interband_onset_eV": null, "reflectance_percent": {"450 nm": 39, "550 nm": 34, "633 nm": 33, "650 nm": 33}, "permittivity_at_633_nm": {"ε1": 10, "ε2": 6.7}, "dip_in_reflectance": {"wavelength_nm": 440, "reflectance_percent": 37}, "interband_ε2": {"0.5 eV": 9.4, "0.75 eV": 6.8, "1 eV": 5.8, "1.25 eV": 5.3, "1.5 eV": 6.4, "2 eV": 6.7, "3 eV": 9.2, "5 eV": 5.1}, "colour_CIELAB": {"L*": 66, "a*": -1, "b*": -6, "C*": 6}, "sunlight_absorbed_by_an_opaque_piece_percent": 65, "daylight_through_a_10_nm_film_percent": 43, "width_of_hyperbolic_range_eV": 0.0, "absorption_of_a_small_sphere_in_water_um2_per_um3": {"400 to 700 nm": 11, "700 to 1350 nm": 4.2}, "mean_interband_ε2_from_800_to_2500_nm": 6.4}, "structure": {"cell": {"a": 3.428, "c": 26.627}, "sites": [["Zr", "6c", 0, 0, 0.1222], ["Cl", "6c", 0, 0, 0.3904]], "relaxed_in": "r²SCAN+rVV10", "starting_structure": "a calculated one from the Materials Project"}, "ground_state": {"method": "r²SCAN+rVV10", "program": "dft", "energy_above_hull_meV_per_atom": 0, "magnetic_order": "none"}, "notes_on_the_results": {"notes": ["In this method it is a semimetal, whose few free carriers depend on how the Fermi level is smeared. Their plasma energy comes out about 1.1 eV (1.3 across c and 0.2 along c), which is too rough to count as a value, and the plasmon gets none either.", "Up to 8 eV, the mean ε₂ of the transitions between bands has local peaks of 14 at 2.6 eV, 19 at 3.2 eV, 5.5 at 5.2 eV and 6.9 at 6.0 eV. It is already over 1 at 0.3 eV, the lowest energy that is looked at, so no onset is given.", "At 633 nm, depending on the polarisation, it reflects 31% across c and 35% along c, a contrast of 4 points.", "Between 0.5 and 5 eV, a small sphere of it in water absorbs with its most prominent peak at 3.63 eV, where its cross-section for each volume is 65 μm² per μm³ and ε is −2.9 + 4.8i for the polarisation that absorbs most. The sphere's plasmon needs ε₁ near −3.5 and a small ε₂.", "From 3.45 eV to 4.01 eV, ε₁ is negative for one polarisation and positive for another, and that is the widest of several such stretches. But to count as hyperbolic it has to be larger in size than ε₂ in both, and no such range is 0.05 eV wide. Within that stretch it comes nearest at 3.67 eV, where ε is −2.2 + 4.7i across c and 1.6 + 3.5i along c."]}, "run_times": {"this_property": ["r²SCAN+rVV10 single point with independent-particle optics (4 atoms, 784 k-points, 37 empty bands): 4.3 min on 4 vCPUs (AMD EPYC)."]}}